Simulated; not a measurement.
{"formula": "Li8CuN3", "space_group": "C2/m", "property": "band gap", "method": {"name": "HSE06, without phonons or spin–orbit coupling, but for the values that name the coupling", "program": "dft", "known_error": "In our tests on 80 compounds of Cu or Ag, HSE06 missed the measured gap by 0.35 eV on average, and was usually too narrow."}, "notes": ["Coordinates of k are in the reciprocal axes of the conventional cell."], "structure": {"cell": {"a": 9.814, "b": 3.625, "c": 7.311, "beta": 98.74}, "sites": [["Li", "4i", 0.0339, 0, 0.3711], ["Li", "4i", 0.3038, 0, 0.9746], ["Li", "4i", 0.3267, 0, 0.3366], ["Li", "4i", 0.3887, 0, 0.7212], ["Cu", "2a", 0, 0, 0], ["N", "2d", 0, 0.5, 0.5], ["N", "4i", 0.1631, 0, 0.1644]], "relaxed_in": "r²SCAN", "starting_structure": "a calculated one from the Alexandria database"}, "values": {"band_gap_eV": 1.4, "gap_type": "indirect", "valence_top_at": "zone-boundary point k = (1, 0, −0.5)", "conduction_bottom_at": "zone-boundary point k = (0.5, 0.5, 0)", "least_direct_gap_eV": 1.87, "least_direct_gap_at": "zone-boundary point k = (0, 0, 0.5)", "band_gap_with_spin_orbit_eV": 1.4}, "ground_state": {"method": "r²SCAN", "program": "dft", "energy_above_hull_meV_per_atom": 0, "band_gap_eV": 0.7, "magnetic_order": "none"}, "notes_on_the_results": {"notes": ["Spin–orbit coupling doesn't change the gap in r²SCAN on this structure, and so is taken not to change HSE06's."]}, "run_times": {"this_property": ["HSE06 single point (12 atoms, 128 k-points): 28 s on 16 vCPUs (Intel Xeon).", "r²SCAN+SOC single point with band energies (12 atoms, 120 k-points, with a search for the band edges over many further k-points): 10 s on 16 vCPUs (Intel Xeon).", "Together these used 10 vCPU-minutes.", "Of these, the runs added for a study of the band edges with spin–orbit coupling (methods run: r²SCAN+SOC) used 2.7 vCPU-minutes.", "A calculation may also rest on runs that weren't added for it."]}}